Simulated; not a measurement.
{"formula": "Ag5Zn4Ga", "space_group": "P4/mmm", "property": "electric field gradients and quadrupole couplings", "method": {"name": "r²SCAN", "program": "dft", "known_error": "In our tests on 74 crystals, 83 quadrupole couplings of various elements lay typically 10% from the measured ones, and within 25% four times in five, though small ones can be far off."}, "notes": ["The gradients are for atoms at rest. Vzz is the tensor's principal value of largest size. A coupling is the size of eQVzz/h, for the isotope's tabulated quadrupole moment Q (Stone, IAEA, INDC(NDS)-0833, 2021). A site's number counts its element's sites in the structure's order."], "caution": "Some of these results are doubtful; see the notes after them.", "values": {"sites": {"Ag1": {"Vzz_1e21_V_per_m2": null}, "Ag2": {"Vzz_1e21_V_per_m2": null}, "Ag3": {"Vzz_1e21_V_per_m2": null}, "Zn1": {"Vzz_1e21_V_per_m2": null}, "Zn2": {"Vzz_1e21_V_per_m2": 0.98, "asymmetry": 0.0, "isotope": "67Zn", "quadrupole_coupling_size_MHz": 2.9, "highest_NQR_line_MHz": 0.869}, "Ga": {"Vzz_1e21_V_per_m2": -1.77, "asymmetry": 0.0, "Vzz_axis": "along c", "isotope": "69Ga", "quadrupole_coupling_size_MHz": 7.31, "highest_NQR_line_MHz": 3.65}}}, "structure": {"cell": {"a": 3.147, "c": 15.932}, "sites": [["Ag", "1a", 0, 0, 0], ["Ag", "2g", 0, 0, 0.1967], ["Ag", "2g", 0, 0, 0.3927], ["Zn", "2h", 0.5, 0.5, 0.0979], ["Zn", "2h", 0.5, 0.5, 0.2935], ["Ga", "1d", 0.5, 0.5, 0.5]], "relaxed_in": "r²SCAN", "starting_structure": "a calculated one from the Alexandria database"}, "ground_state": {"method": "r²SCAN", "program": "dft", "energy_above_hull_meV_per_atom": 38, "magnetic_order": "none"}, "notes_on_the_results": {"notes": ["In 10²¹ V/m², Vzz comes out as +0.07 (asymmetry 0.00) at Ag1, −0.24 (asymmetry 0.00) at Ag2, +0.35 (asymmetry 0.00) at Ag3 and +0.02 (asymmetry 0.00) at Zn1. That isn't given as a value, since it changes much with the k-points.", "At Ga, a coarser mesh of k-points changes the gradient by 12%.", "By Löwdin's projections, Ga's p orbital along the axis of Vzz holds 1.02 electrons, and the two across it 0.79 each on average. These counts move charge from anions to cations, so they compare only between sites with like neighbours, and to about 0.03 electron. In our tests such counts followed large changes of a gradient, but not always those of about 10%.", "At Zn2, a coarser mesh of k-points may change the gradient by up to a quarter, or by 0.04 × 10²¹ V/m² where it is small."]}, "run_times": {"this_property": ["r²SCAN single point with electric field gradients (10 atoms, 2,592 k-points): 20 s on 16 vCPUs (AMD EPYC).", "r²SCAN single point with electric field gradients (10 atoms, 1,176 k-points): 33 s on 4 vCPUs (AMD EPYC).", "r²SCAN single point (10 atoms, 576 k-points): 31 s on 4 vCPUs (AMD EPYC).", "Together these used 9.6 vCPU-minutes."]}}